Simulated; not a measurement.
{"formula": "VPN3", "space_group": "Amm2", "property": "Bader charges", "method": {"name": "r²SCAN, with Bader's analysis of the density", "program": "our DFT code", "known_error": "In our tests on over 100 crystals, our DFT code's and VASP's mean charges of an element differed by 0.01 e in the median, and by about 0.3 e at most, in perchlorates, where our DFT code's match a calculation with all the electrons."}, "notes": ["Sites are numbered by element in the order of the structure's list, and are given only where an element's atoms differ by 0.05 e or more.", "A Bader charge is not an oxidation state: in a salt it's usually smaller, and in an alloy it also counts how the atoms share the space.", "Our own script averages the atoms' charges, and gives any maximum of the density on a bond between two like atoms of a non-metal or metalloid to those atoms.", "Electrons between the atoms, as in an electride, count as an atom's unless the density has a maximum there.", "The remaining notes are on the crystal's structure and ground state.", "r²SCAN can give a metal moments that are too large, or that the real one lacks, and can choose the wrong order."], "caution": "The crystal's structure or ground state is in some doubt; see the notes after the results.", "values": {"mean_charges_e": {"V": 1.95, "P": 3.6, "N": -1.85}, "charges_of_unlike_sites_e": {"N1": -2.03, "N2": -1.76}, "mean_basin_volumes_Å3": {"V": 8.2, "P": 3.5, "N": 15.9}}, "structure": {"cell": {"a": 2.736, "b": 5.222, "c": 8.59}, "sites": [["V", "2a", 0, 0, 0], ["P", "2b", 0.5, 0, 0.3383], ["N", "2a", 0, 0, 0.2262], ["N", "4e", 0.5, 0.2411, 0.9395]], "relaxed_in": "r²SCAN", "starting_structure": "a calculated one from the Alexandria database"}, "ground_state": {"method": "r²SCAN", "program": "our DFT code", "energy_above_hull_meV_per_atom": 61, "magnetic_order": "ferromagnetic", "kind_of_order_is_decided_in_this_method": false}, "notes_on_the_results": {"notes": ["The basins leave out 3% of the cell, where the density is under 0.001 electrons per bohr³.", "The remaining notes are on the crystal's structure and ground state.", "The magnetic order is undecided, since the lowest states are too close to rank with confidence.", "The ground state's bands, in r²SCAN, touch or overlap only slightly, and that functional can close a real gap."]}, "run_times": {"this_property": ["Our DFT code, r²SCAN single point with Bader charges (5 atoms, 1,440 k-points, spin-polarised): 66 s on 4 vCPUs (AMD EPYC)."]}}